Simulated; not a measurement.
{"formula": "ScPt2Sn2", "space_group": "P2_1/m", "property": "relaxed structure and formation energy", "method": {"name": "r²SCAN", "program": "our DFT code", "known_error": "On alloys and other crystals with few anions or none in our tests, it missed measured formation enthalpies by 0.05 eV per atom and volumes by 1.5% on average. Its competing phases and elements may have used any of our builds. Put on one zero, their energies agreed within 0.13 meV per atom in nine of ten, but about one magnetic run in fifty ended in another state."}, "notes": ["A learned potential took the relaxation's first steps, and DFT finished it. No distortion of lower symmetry was looked for, except any that an order of spins or orbitals brings, so the crystal may be unstable against one.", "The values with spin–orbit coupling rest on a further run, with no atom moved. All the others leave it out. In our tests on six compounds, our DFT code and VASP differed by 0.01 eV per atom on average in the coupling's effect on the formation energy.", "The hull is built from a list of measured and predicted phases of these elements, in the same method. Most of those were relaxed by a learned potential and then loosely by DFT, which in a few left the potential's cell as it was.", "In our tests the cohesive energies of 22 transition metals missed by 0.4 eV per atom on average, and a compound carries its elements' errors in proportion.", "The states at the Fermi level are averaged over about 0.1 eV.", "A label such as Pt1 counts that element's sites, in the structure's order.", "The formation energy is relative to hcp Sc (ferromagnetic in r²SCAN, unlike the real metal; the moments lower that metal by about 40 meV per Sc atom), fcc Pt and grey Sn.", "Our list of phases has no other structure of this formula, so none was compared.", "r²SCAN puts grey tin, the reference for Sn, about 0.1 eV per atom too far below white tin, the metal (against the real difference in Mehl et al., arXiv:2010.07168). So a metal's formation energy can be about 0.1 eV too high for each Sn atom, as our fit to measured intermetallics also finds, with a wide scatter. That changes its energy above the hull only where elemental Sn is a competing phase."], "values": {"formation_energy_eV_per_atom": -0.852, "energy_above_hull_meV_per_atom": 56, "cohesive_energy_eV_per_atom": 5.23, "band_gap_eV": 0.0, "states_at_fermi_level_per_eV_per_atom": 0.36, "unenhanced_sommerfeld_coefficient_mJ_per_K2_per_mol_of_atoms": 0.84, "density_g_per_cm3": 10.81, "volume_Å3_per_atom": 20.66, "magnetic_order": "none", "formation_energy_with_spin_orbit_eV_per_atom": -0.826, "band_gap_with_spin_orbit_eV": 0.0, "states_at_fermi_level_with_spin_orbit_per_eV_per_atom": 0.37, "dimensions_of_bonding": 3, "is_polar": false, "nearest_neighbours_Å": {"Sc–Pt": 2.6, "Pt–Sn": 2.7}, "neighbours": {"Sc": "6 Pt at 2.60 to 3.13 Å and 5 Sn (2 at 3.16, 1 at 3.18 and 2 at 3.29 Å)", "Pt1": "4 Sc (1 at 2.60, 1 at 2.70 and 2 at 3.13 Å), 4 Sn (2 at 2.70, 1 at 2.87 and 1 at 3.32 Å) and 2 Pt at 3.00 Å", "Pt2": "6 Sn (1 at 2.75, 2 at 2.77 and 3 at 2.80 Å) and 2 Sc at 2.82 Å", "Sn1": "6 Pt (5 at 2.70 to 2.87 and 1 at 3.32 Å), 4 Sc (2 at 3.16 and 2 at 3.29 Å) and 1 Sn at 3.27 Å", "Sn2": "4 Pt (2 at 2.77 and 2 at 2.80 Å), 1 Sc at 3.18 Å and 5 Sn (2 at 3.20, 2 at 3.25 and 1 at 3.27 Å)"}, "lowest_mixture_of_other_formulas": [{"formula": "ScPtSn", "space_group": "F-43m", "share_of_atoms": 0.6, "formation_energy_eV_per_atom": -1.107, "structure_is_from": "OQMD"}, {"formula": "PtSn", "space_group": "P6_3/mmc", "share_of_atoms": 0.4, "formation_energy_eV_per_atom": -0.607, "structure_is_from": "the Materials Project"}], "energy_above_that_mixture_meV_per_atom": 56}, "structure": {"cell": {"a": 4.513, "b": 4.601, "c": 9.951, "beta": 91.01}, "sites": [["Sc", "2e", 0.2197, 0.25, 0.1744], ["Pt", "2e", 0.7005, 0.25, 0.0348], ["Pt", "2e", 0.7604, 0.25, 0.6614], ["Sn", "2e", 0.26, 0.25, 0.8231], ["Sn", "2e", 0.2542, 0.25, 0.4941]], "relaxed_in": "r²SCAN", "before_relaxation": {"source": "a calculated one from the Alexandria database", "space_group": "P2_1/m", "cell": {"a": 4.611, "b": 4.677, "c": 9.727, "beta": 90.49}, "sites": [["Sc", "2e", 0.2261, 0.25, 0.1711], ["Pt", "2e", 0.7128, 0.25, 0.026], ["Pt", "2e", 0.7563, 0.25, 0.666], ["Sn", "2e", 0.2496, 0.25, 0.8283], ["Sn", "2e", 0.2552, 0.25, 0.4963]]}}, "notes_on_the_results": {"notes": ["The ScPtSn in the mixture lies 28 meV per atom below a measured form, which is in space group P-62c (COD 7222598).", "The relaxed crystal is itself among the listed phases, one from Alexandria.", "No lower state came from starting with parallel or opposed spins."]}, "run_times": {"relaxation_and_ground_state": ["The learned potential PET-MAD, first guess at the structure, which DFT may not use (10 atoms): 15 s on 4 vCPUs (AMD EPYC).", "Our DFT code, r²SCAN single point, 5 runs (10 atoms): from 13 s (168 k-points, light settings) to 18 s (160 k-points, light settings) on 4 vCPUs (AMD EPYC), summing to 73 s.", "Our DFT code, r²SCAN single point, 9 runs: from 9 s (10 atoms, 168 k-points, spin-polarised, light settings) to 23 s (20 atoms, 84 k-points, spin-polarised, light settings) on 16 vCPUs (AMD EPYC), summing to 2.3 min.", "Our DFT code, r²SCAN relaxation, 2 runs (10 atoms): 19 s (196 k-points, 7 steps) and 25 s (432 k-points, 6 steps) on 16 vCPUs (AMD EPYC).", "Our DFT code, r²SCAN single point with band energies (10 atoms, 216 k-points, bands at 316 k-points): 19 s on 16 vCPUs (AMD EPYC).", "Our DFT code, r²SCAN single point with density of states (10 atoms, 96 k-points, 768-point k-mesh for the density of states): 13 s on 16 vCPUs (AMD EPYC).", "Our DFT code, r²SCAN+SOC single point with density of states (10 atoms, 96 k-points, 768-point k-mesh for the density of states): 40 s on 16 vCPUs (AMD EPYC).", "Together these used 73 vCPU-minutes."]}}